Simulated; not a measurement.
{"formula": "V2MoTe6", "space_group": "C2/m", "property": "magnetic moments under pressure", "method": {"name": "r²SCAN+rVV10, from cells of slightly less and more volume with the shape and atoms relaxed, at 0 K", "program": "dft", "known_error": "In our tests of r²SCAN on three strongly magnetic metals, the net moment's fall with pressure was within 12% of the measured one in two of them, but three times too small in YFe₂, and in 29 crystals whose d ln m/d ln V was 1 or more, another meta-GGA found no magnetic order in half, and typically differed by a factor of two in the rest."}, "notes": ["Its molecules, chains or layers are only weakly bound to one another, so the modulus, and any slope per GPa, is rough.", "The values leave out spin–orbit coupling.", "The remaining notes are on the crystal's structure and ground state.", "A non-collinear magnetic order, of which none was calculated, may be lower.", "r²SCAN+rVV10 can give a metal moments that are too large, or that the real one lacks, and can choose the wrong order."], "caution": "The crystal's structure or ground state is in some doubt; see the notes after the results.", "values": {"log_moment_slope_with_log_volume": 1.09, "hydrostatic_bulk_modulus_GPa": 31.5}, "structure": {"cell": {"a": 14.607, "b": 3.665, "c": 9.171, "beta": 109.63}, "sites": [["V", "4i", 0.3556, 0, 0.6993], ["Mo", "2a", 0, 0, 0], ["Te", "4i", 0.0116, 0, 0.307], ["Te", "4i", 0.2931, 0, 0.3775], ["Te", "4i", 0.3546, 0, 0.9818]], "relaxed_in": "r²SCAN+rVV10", "starting_structure": "a calculated one from the Open Quantum Materials Database"}, "ground_state": {"method": "r²SCAN+rVV10", "program": "dft", "energy_above_hull_meV_per_atom": 117, "magnetic_order": "antiferromagnetic"}, "notes_on_the_results": {"notes": ["With 2% less and more volume (steps of 0.02 in ln V), and the shape and atoms relaxed, in the same magnetic order, the pressure changes by +0.68 and −0.58 GPa, which is a bulk modulus of 31.5 GPa. Each 1% of volume changes a by 0.51%, b by 0.19% and c by 0.42%, and the angles too.", "The integral of the spin density's size, which is 0.64 μB per atom, changes by −2.33% when squeezed and by +2.04% when stretched, so d ln m/d ln V is 1.09.", "The remaining notes are on the crystal's structure and ground state.", "In its magnetic order, a distortion strains the crystal by up to 0.9% and shifts atoms by up to 0.03 Å, which is averaged out in the structure that is given."]}, "run_times": {"this_property": ["r²SCAN+rVV10 relaxation in a fixed cell, 9 runs (18 atoms, 245 k-points, spin-polarised): from 2.5 min (3 steps) to 4.7 min (5 steps) on 16 vCPUs (Intel Xeon), summing to 30 min."]}}